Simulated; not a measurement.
{"formula": "Ca2SnBi2", "space_group": "P6_3/mmc", "property": "optical response and colour of a metal", "method": {"name": "r²SCAN+rVV10", "program": "dft", "known_error": "In our tests on 21 metals, its reflectance near 633 nm missed the measured one by 4 percentage points in the median, but by 19 to 28 in copper, TiN and AuAl₂, and in an earlier test by 38 in VN."}, "notes": ["The spectrum is that of independent particles, without local fields or spin–orbit coupling. The free electrons' damping isn't calculated, but taken as 0.1 eV. The transitions between bands are smeared by 0.1 eV, and their lifetimes, which would smooth peaks and dips, are left out.", "A reflectance is a flat surface's at normal incidence, and the colour is that of its mirror reflection in daylight. They and ε are means over polarisations. The film is free-standing and has that mean ε, and the sunlight is AM1.5G. The sphere is far smaller than the wavelength, and a value for a range is a mean over photon energy. The dip is the lowest clear local minimum from 390 to 750 nm, and its place is only rough.", "The lowest plasmon is taken as the first energy at which ε₁ rises through zero with an ε₂ under 2, or under 5 if that zero is sharp. The strongest peak of energy loss can lie far higher. Over 8 eV ε₁ often grazes zero, so the plasmon can be many eV wide, and another zero could have counted. Its energy hasn't been tested against measurement."], "structure": {"cell": {"a": 5.163, "c": 13.856}, "sites": [["Ca", "4f", "1/3", "2/3", 0.6], ["Sn", "2b", 0, 0, 0.25], ["Bi", "2a", 0, 0, 0], ["Bi", "2c", "1/3", "2/3", 0.25]], "relaxed_in": "r²SCAN+rVV10", "starting_structure": "a calculated one from the Alexandria database"}, "values": {"unscreened_plasma_energy_of_free_electrons_eV": 2.86, "least_unscreened_plasma_energy_over_polarisations_eV": 2.49, "polarisation_of_plasmon_and_onset": "along c", "lowest_plasmon_eV": 11.92, "interband_onset_eV": null, "reflectance_percent": {"450 nm": 46, "550 nm": 46, "633 nm": 57, "650 nm": 58}, "permittivity_at_633_nm": {"ε1": -3.8, "ε2": 17}, "dip_in_reflectance": {"wavelength_nm": 440, "reflectance_percent": 45}, "interband_ε2": {"0.5 eV": 27, "0.75 eV": 28, "1 eV": 31, "1.25 eV": 24, "1.5 eV": 25, "2 eV": 15, "3 eV": 15, "5 eV": 5.7}, "plasmonic_quality_−ε1/ε2_at_633_nm": 0.23, "colour_CIELAB": {"L*": 75, "a*": 5, "b*": 1, "C*": 5}, "sunlight_absorbed_by_an_opaque_piece_percent": 46, "daylight_through_a_10_nm_film_percent": 33, "width_of_hyperbolic_range_eV": 0.0, "absorption_of_a_small_sphere_in_water_um2_per_um3": {"400 to 700 nm": 17, "700 to 1350 nm": 4.6}, "mean_interband_ε2_from_800_to_2500_nm": 28}, "ground_state": {"method": "r²SCAN+rVV10", "program": "dft", "energy_above_hull_meV_per_atom": 104, "magnetic_order": "none"}, "notes_on_the_results": {"notes": ["The free electrons' plasma energy is 2.86 eV (2.5 across c and 3.5 along c). The plasmon is given for light polarised along c, where the crystal conducts best. That polarisation's ε₁ first rises through zero at 0.41 eV, but with an ε₂ of 45 that is too damped to count as a plasmon. The lowest zero that is sharp, or has little loss, is the plasmon at 11.92 eV.", "Up to 8 eV, the mean ε₂ of the transitions between bands has a local peak of 31 at 1.0 eV. For light polarised along c, the ε₂ of the transitions between bands is already over 1 at 0.3 eV, the lowest energy that is looked at, so no onset is given. A clear window, in which it stays under 1 just above the plasmon, is looked for only where the plasmon lies under 5 eV.", "At 633 nm, by axis, ε is −1.1 + 18i across c and −9.3 + 15i along c. Depending on the polarisation, it reflects 53% across c and 64% along c, a contrast of 11 points.", "The absorption of a small sphere of it in water has no strong, clear peak between 0.5 and 5 eV, but rises to 83 μm² per μm³ by 5 eV. The sphere's plasmon needs ε₁ near −3.5 and a small ε₂.", "From 2.03 eV to 3.16 eV, ε₁ is negative for one polarisation and positive for another, and that is the widest of several such stretches. But to count as hyperbolic it has to be larger in size than ε₂ in both, and no such range is 0.05 eV wide. Within that stretch it comes nearest at 2.44 eV, where ε is 8.5 + 14i across c and −6.3 + 9.6i along c.", "The remaining notes are on the crystal's structure and ground state.", "Spin–orbit coupling takes the ground state's density of states at the Fermi level from 0.19 to 0.14 per eV per atom."]}, "run_times": {"this_property": ["r²SCAN+rVV10 single point with independent-particle optics (10 atoms, 324 k-points, 171 bands, k·p interpolation between the k-points): 1.9 min on 4 vCPUs (AMD EPYC)."]}}